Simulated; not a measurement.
{"material": "amorphous Zr₆₀Sr₄₀ oxide", "nominal_atomic_percent": {"O": 61.54, "Sr": 15.38, "Zr": 23.08}, "how_its_cells_were_made": "The learned potential PET-MAD-S 1.6 cooled 6 melts of about 100 atoms (starting temperature 3700 to 4200 K) at 82 to 93 K/ps, with its pressure corrected to DFT's, to 45% of their starting temperature, and then to 300 K in a few ps. VASP, in r²SCAN+rVV10 without spin, then relaxed each glass's atoms and volume at 0 K. Springs kept the hot anions from pairing. So fast a quench leaves more disorder than a real glass has, and the composition may really crystallise or unmix.", "cell": "Number 3 of 6. One cell's values scatter about the glass's.", "atoms_in_the_cell": {"O": 61, "Sr": 15, "Zr": 23}, "structure": {"method": "A learned potential's quench, last relaxed in r²SCAN+rVV10 by our DFT code.", "cubic_cell_side_angstrom": 11.382, "positions_angstrom": {"O": [[9.08, 1.0, 2.65], [6.33, 4.2, 6.67], [2.38, 3.93, 10.59], [6.64, 10.69, 0.14], [3.7, 7.68, 2.72], [4.05, 10.55, 10.19], [11.26, 7.02, 10.22], [3.9, 6.37, 5.16], [5.9, 8.17, 4.32], [0.17, 0.19, 5.65], [9.35, 0.46, 11.07], [3.45, 10.89, 1.72], [1.44, 5.76, 0.94], [11.35, 2.18, 9.55], [2.66, 9.41, 5.1], [8.82, 0.44, 5.38], [1.59, 2.45, 6.84], [3.91, 4.81, 2.45], [6.17, 0.44, 5.69], [4.67, 8.68, 8.29], [9.02, 4.39, 6.97], [0.66, 4.82, 8.22], [2.7, 6.82, 9.08], [5.22, 5.38, 10.29], [8.2, 6.86, 5.73], [1.3, 5.44, 3.86], [2.38, 2.43, 2.24], [1.35, 9.09, 8.64], [10.24, 7.82, 7.83], [8.3, 6.08, 11.34], [8.3, 3.81, 1.56], [6.27, 11.21, 8.35], [9.94, 9.38, 4.55], [11.08, 2.26, 4.06], [8.4, 7.73, 2.9], [7.6, 8.49, 9.53], [2.2, 8.48, 0.14], [6.04, 1.76, 2.67], [6.02, 2.86, 9.2], [9.33, 4.98, 3.84], [3.58, 4.02, 8.11], [8.09, 2.81, 4.56], [11.1, 3.56, 1.62], [1.19, 7.09, 6.18], [1.52, 11.3, 11.37], [10.21, 6.33, 1.66], [0.58, 11.18, 2.78], [6.19, 6.67, 1.46], [10.99, 9.35, 0.79], [7.29, 10.36, 3.38], [9.58, 11.09, 8.22], [7.25, 6.05, 8.6], [7.6, 9.26, 6.64], [8.25, 1.91, 7.76], [8.69, 3.22, 10.01], [5.16, 8.23, 10.9], [6.7, 5.22, 3.67], [3.22, 1.7, 9.45], [3.9, 2.69, 4.62], [1.05, 8.19, 2.8], [4.59, 2.32, 0.42]], "Sr": [[10.6, 6.9, 4.16], [0.4, 9.46, 6.48], [4.88, 2.14, 7.07], [5.34, 9.39, 1.91], [4.73, 6.14, 7.72], [10.64, 9.53, 9.8], [10.49, 2.4, 6.39], [2.32, 4.53, 5.85], [4.92, 9.65, 6.12], [7.12, 1.94, 0.38], [10.38, 4.72, 10.92], [2.0, 1.12, 4.47], [11.31, 1.31, 0.94], [3.62, 6.43, 0.47], [8.71, 10.08, 1.35]], "Zr": [[7.86, 11.35, 7.11], [10.39, 11.33, 4.13], [4.29, 3.56, 10.1], [6.65, 6.79, 10.6], [1.48, 4.33, 2.24], [9.55, 3.13, 3.04], [8.32, 7.6, 7.67], [3.36, 0.66, 11.25], [0.23, 7.39, 0.83], [0.8, 6.78, 8.34], [8.11, 5.84, 2.0], [6.02, 9.88, 9.82], [5.11, 6.41, 3.49], [1.7, 3.06, 8.76], [7.58, 3.88, 8.38], [4.32, 2.86, 2.7], [9.54, 1.44, 9.41], [2.37, 7.63, 4.35], [1.67, 9.92, 1.61], [7.22, 0.95, 4.04], [7.86, 8.7, 4.51], [7.82, 4.71, 5.35], [3.05, 8.76, 9.59]]}}, "density": {"method": "The volume that VASP's r²SCAN+rVV10 gave after the learned potential's quench.", "known_error": "It was 4% from the measured density (root mean square) in 45 oxide glasses and dense films.", "g_per_cm3": 4.94}, "thermal_conductivity": {"method": "Calculated by the harmonic theory of Allen and Feldman, in r²SCAN+rVV10 without spin, by our plane-wave PAW DFT code. That relaxed the cell's atoms again at its volume, to 0.003 eV/Å, and found its force constants by perturbation theory, at 500 eV and Γ. They were interpolated to 4×4×4 wavevectors, with the long-ranged forces of the Born charges. A mode's diffusivity sums its couplings to the others by the heat flux, and we gave that sum's delta function a Gaussian's standard deviation of 0.98 meV, which is four spacings of the lower half of the modes. The modes have Bose–Einstein statistics, and the structure is frozen at every temperature. Anharmonicity, the long free paths of sound waves, any electrons' heat and a film's interfaces are left out.", "known_error": "It usually reads low, and it failed its check on films. For about 55 bulk oxide glasses at room temperature, it gave a median 0.8 of the measured value, and 0.65 to 1.1 for eight in ten. About a quarter of those were measured as diffusivities, which we multiplied by our own heat capacities. For 19 oxide and nitride films the median was 0.8 too, but that range was 0.5 to 1.6, and it predicted the changes between one laboratory's films no better than assuming none. In–Zn and In–Ga–Zn oxides read 0.45 to 0.75, and no oxide of Hf or Zr could be checked. Other temperatures are nearly unchecked, and the cold values can be much lower still, as Si₃N₄'s was at 100 K.", "at_300_k_w_per_m_k": 0.806, "along_x_y_and_z_at_300_k_w_per_m_k": [0.819, 0.817, 0.783], "by_temperature_w_per_m_k": {"100 K": 0.437, "150 K": 0.588, "200 K": 0.69, "250 K": 0.759, "300 K": 0.806, "400 K": 0.863, "500 K": 0.894, "600 K": 0.912}}, "dielectric_response": {"method": "Perturbation theory in r²SCAN+rVV10 by our DFT code, on a shifted 2×2×2 mesh, with the ions' part from the harmonic modes at Γ. One soft mode can dominate that part in a cell.", "known_error": "These weren't themselves checked against measurements. In 356 oxide cells both constants were a median 2% above those of a method in VASP, whose static constant erred by about 25% against measured oxides. That one was 1.6 to 1.8 times too high for five of nine films with much La or Zr, and only 0.4 to 0.6 of the four highest measured constants, those of Nb₂O₅, SrTa₂O₆, LaLuO₃ and a bismuth borate.", "electronic_dielectric_constant": 3.91, "static_dielectric_constant": 23.0, "mean_born_charges_e": {"O": -2.46, "Sr": 2.54, "Zr": 4.87}}, "run_times": ["r²SCAN+rVV10 relaxation, perturbation theory with a field and Allen–Feldman sums in our DFT code (99 atoms): 625 s on 16 vCPUs (AMD EPYC)."]}